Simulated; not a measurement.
{"formula": "W10O29", "space_group": "P2/m", "property": "relaxed structure and ground state", "method": {"name": "optB86b-vdW", "program": "VASP 6.6.1", "in_general": "The crystal is relaxed with density functional theory in VASP, a plane-wave PAW code, using optB86b-vdW, a nonlocal van der Waals functional, with spin. DFT starts from a learned potential's guess (PET-MAD or PET-OMat) where that lies near the starting structure, and from the starting structure too where the guess goes far. A few collinear magnetic orders are tried wherever a moment survives, and the relaxation keeps the starting symmetry unless such an order lowers it. All this is at 0 K, for perfectly ordered crystals, without zero-point energy, spin–orbit coupling or a Hubbard U. VASP gives the energies, forces and stresses, and our own optimiser moves the atoms and the cell, with the stress corrected for the finite cutoff."}, "structure": {"cell": {"a": 12.11, "b": 3.796, "c": 23.759, "beta": 94.44}, "sites": [["W", "2m", 0.0173, 0, 0.8232], ["W", "2m", 0.1138, 0, 0.3295], ["W", "2m", 0.1446, 0, 0.9737], ["W", "2m", 0.176, 0, 0.619], ["W", "2m", 0.2339, 0, 0.4861], ["W", "2m", 0.2717, 0, 0.1239], ["W", "2m", 0.3081, 0, 0.7728], ["W", "2m", 0.4, 0, 0.276], ["W", "2m", 0.4362, 0, 0.9249], ["W", "2m", 0.474, 0, 0.5678], ["O", "1a", 0, 0, 0], ["O", "1d", 0.5, 0, 0], ["O", "2m", 0.0349, 0, 0.6391], ["O", "2m", 0.0521, 0, 0.2587], ["O", "2m", 0.083, 0, 0.8956], ["O", "2m", 0.1219, 0, 0.532], ["O", "2m", 0.126, 0, 0.1532], ["O", "2m", 0.1612, 0, 0.7907], ["O", "2m", 0.1708, 0, 0.4161], ["O", "2m", 0.2093, 0, 0.0506], ["O", "2m", 0.2513, 0, 0.6867], ["O", "2m", 0.2599, 0, 0.3125], ["O", "2m", 0.2913, 0, 0.9486], ["O", "2m", 0.319, 0, 0.5739], ["O", "2m", 0.3338, 0, 0.2062], ["O", "2m", 0.3691, 0, 0.8449], ["O", "2m", 0.4009, 0, 0.4792], ["O", "2m", 0.4181, 0, 0.1031], ["O", "2m", 0.455, 0, 0.7433], ["O", "2m", 0.4682, 0, 0.362], ["O", "2n", 0.0175, 0.5, 0.818], ["O", "2n", 0.1138, 0.5, 0.3381], ["O", "2n", 0.1447, 0.5, 0.9732], ["O", "2n", 0.1789, 0.5, 0.6106], ["O", "2n", 0.252, 0.5, 0.4889], ["O", "2n", 0.2719, 0.5, 0.1283], ["O", "2n", 0.3072, 0.5, 0.7659], ["O", "2n", 0.4023, 0.5, 0.2844], ["O", "2n", 0.4365, 0.5, 0.9223], ["O", "2n", 0.4726, 0.5, 0.5617]], "relaxed_in": "optB86b-vdW", "starting_structure": "a measured one from the Crystallography Open Database", "before_relaxation": {"space_group": "P2/m", "cell": {"a": 12.1, "b": 3.78, "c": 23.4, "beta": 95}, "sites": [["W", "2m", 0.019, 0, 0.822], ["W", "2m", 0.11, 0, 0.331], ["W", "2m", 0.147, 0, 0.974], ["W", "2m", 0.178, 0, 0.618], ["W", "2m", 0.24, 0, 0.483], ["W", "2m", 0.273, 0, 0.128], ["W", "2m", 0.308, 0, 0.771], ["W", "2m", 0.403, 0, 0.28], ["W", "2m", 0.437, 0, 0.923], ["W", "2m", 0.47, 0, 0.568], ["O", "1a", 0, 0, 0], ["O", "1d", 0.5, 0, 0], ["O", "2m", 0.034, 0, 0.643], ["O", "2m", 0.046, 0, 0.255], ["O", "2m", 0.083, 0, 0.898], ["O", "2m", 0.105, 0, 0.525], ["O", "2m", 0.127, 0, 0.153], ["O", "2m", 0.163, 0, 0.796], ["O", "2m", 0.175, 0, 0.407], ["O", "2m", 0.21, 0, 0.051], ["O", "2m", 0.243, 0, 0.694], ["O", "2m", 0.257, 0, 0.306], ["O", "2m", 0.292, 0, 0.948], ["O", "2m", 0.313, 0, 0.578], ["O", "2m", 0.338, 0, 0.204], ["O", "2m", 0.372, 0, 0.847], ["O", "2m", 0.4, 0, 0.474], ["O", "2m", 0.418, 0, 0.103], ["O", "2m", 0.452, 0, 0.745], ["O", "2m", 0.467, 0, 0.356], ["O", "2n", 0.019, 0.5, 0.822], ["O", "2n", 0.11, 0.5, 0.331], ["O", "2n", 0.147, 0.5, 0.974], ["O", "2n", 0.178, 0.5, 0.618], ["O", "2n", 0.24, 0.5, 0.483], ["O", "2n", 0.273, 0.5, 0.128], ["O", "2n", 0.308, 0.5, 0.771], ["O", "2n", 0.403, 0.5, 0.28], ["O", "2n", 0.437, 0.5, 0.923], ["O", "2n", 0.47, 0.5, 0.568]]}}, "values": {"volume_Å3_per_atom": 13.96, "density_g_per_cm3": 7.02, "formation_energy_eV_per_atom": -2.277, "band_gap_eV": 0.0, "magnetic_order": "none"}, "measured": ["Measured at an unlisted temperature: a = 12.100 Å, b = 3.780 Å, c = 23.400 Å and β = 95.00° (Arkiv foer Kemi 1, 513, 1949; COD 1538317). The relaxed volume is 2.1% larger. In the measured cell, the relaxed fractional coordinates put every atom within 0.26 Å of its measured place. One W atom's nearest neighbours in the measured crystal include O at 1.88 Å, and in the relaxed one those two lie 2.14 Å apart."], "notes_on_the_results": {"notes": ["Relaxed W₁₀O₂₉: space group P2/m, 78 atoms in the primitive cell, 13.96 Å³ per atom, 7.02 g/cm³", "Neighbours: W1, W2, W3, W4, W6, W7, W8 and W9 have 6 O at 1.79 to 2.14 Å [WO₆ octahedron, uneven bonds, angles 73 to 101°]. W5 has 6 O at 1.77 to 2.25 Å [WO₆ octahedron, uneven bonds, angles 72 to 106°]. W10 has 6 O (5 at 1.76 to 1.95 and 1 at 2.22 Å) [WO₆ octahedron, uneven bonds, angles 74 to 106°]. O1, O2, O3, O5, O7, O8, O10, O12, O13, O16, O18, O19, O21, O22, O23, O24, O25, O26, O27, O28, O29 and O30 have 2 W at 1.81 to 2.01 Å (166 to 180° apart). O4, O9, O11, O15 and O20 have 2 W (1 at 1.76 to 1.79 and 1 at 2.04 to 2.14 Å) (168 to 179° apart). O6 has 2 W at 1.80 and 2.12 Å (114° apart). O14 and O17 have 3 W at 1.89 to 2.25 Å. The shortest W–W distance is 3.29 Å.", "DFT ends in this structure both from the starting structure and from a learned potential's guess.", "Formation energy: −2.277 eV per atom, from bcc W (space group Im-3m) and O₂ molecules.", "Magnetism: no moments. No lower state came from starting with parallel or opposed spins. A doubled cell would be over our limit of 80 atoms, and so spins that are one cell apart couldn't be opposed, as in W–W pairs at 3.80 Å. Moments that survive only when those are opposed would have been missed.", "Band gap (optB86b-vdW): none, so it is a metal. Its Fermi level lies about 0.6 eV above a gap of about 0.8 eV, with 4 electrons between them for every 78 atoms. The density of states at the Fermi level, averaged over about 0.1 eV, is 0.11 per eV per atom."]}, "run_times": {"this_calculation": ["The learned potential PET-MAD, first guess at the structure, which DFT may not use (78 atoms): 38 s on 4 vCPUs (AMD EPYC).", "VASP, optB86b-vdW single point, 11 runs (78 atoms): from 17 min (21 k-points, light settings) to 2.6 h (48 k-points) on 32 vCPUs, summing to 8.0 h.", "The learned potential PET-OMat, finite-difference Hessian to precondition DFT's relaxation, 2 runs (78 atoms): 31 to 41 s each on 4 vCPUs (Intel Xeon).", "VASP, optB86b-vdW relaxation, 2 runs (78 atoms): 4.7 h (10 k-points, 15 steps) and 5.4 h (20 k-points, 16 steps) on 32 vCPUs (Intel Xeon).", "VASP, optB86b-vdW single point with band energies (78 atoms, 48 k-points, bands at 55 k-points): 3.5 h on 32 vCPUs (AMD EPYC).", "Together these used 692 vCPU-hours."]}}